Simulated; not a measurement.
{"formula": "SbI3", "space_group": "R-3", "property": "the gap in a hybrid made for molecules, with unscreened exchange at long range", "method": {"name": "a long-range corrected hybrid, starting from the crystal as relaxed in r²SCAN+rVV10", "program": "dft", "settings": {"hybrid": "CAM-B3LYP"}, "run_in": "CAM-B3LYP", "as_run": ["The DFT code calculated the crystal as relaxed in r²SCAN+rVV10, with no atom moved, in CAM-B3LYP, which has 19% exact exchange at short range and 65% at long range, with parameters fitted to molecules."], "in_general": "CAM-B3LYP (Yanai et al., 2004) and LC-ωPBE (Vydrov and Scuseria, 2006) lack a crystal's screening. Spin–orbit coupling and zero-point motion are left out. Allowing for those, in our tests CAM-B3LYP's gaps were 1 to 3 eV too wide in semiconductors and main-group oxides, and LC-ωPBE's 4 to 5, reaching 5 and 7 with partly filled d shells. CAM-B3LYP was within about 1 eV in alkali halides and alkaline-earth fluorides. The DFT code gives the levels and the moments. Our own scripts find the band edges, taking levels between the k-mesh's points from a like hybrid of shorter range.", "caveats": ["Spin–orbit coupling, which is left out, may narrow this gap. In our tests on 207 iodides, pooled over methods from PBE and r²SCAN to hybrids and G₀W₀, it took 0.2 eV off the gap in the median, and up to 0.5."]}, "notes": ["The DFT code calculated the crystal as relaxed in r²SCAN+rVV10, with no atom moved, in CAM-B3LYP, which has 19% exact exchange at short range and 65% at long range, with parameters fitted to molecules."], "structure": {"cell": {"a": 7.423, "c": 20.701}, "sites": [["Sb", "6c", 0, 0, 0.1683], ["I", "18f", 0.0057, 0.3366, 0.919]], "relaxed_in": "r²SCAN+rVV10", "starting_structure": "a measured one from the Crystallography Open Database"}, "values": {"band_gap_by_CAM-B3LYP_in_eV": 4.96}, "notes_on_the_results": {"notes": ["Band gap (CAM-B3LYP): 4.96 eV, direct, at the zone-boundary point k = (0, 0, 1.5). The conduction bands are as low at a point near k = (0, 0, 1), to within 0.01 eV. Spin–orbit coupling, which is left out, may narrow this gap. In our tests on 207 iodides, pooled over methods from PBE and r²SCAN to hybrids and G₀W₀, it took 0.2 eV off the gap in the median, and up to 0.5. r²SCAN+rVV10's own gap is 2.25 eV, from a point near k = (0, 0.05, 1.12) to a point near k = (0.16, 0.15, 0.24), and its least direct gap is 2.27 eV. Here k is in the reciprocal axes of the conventional cell."]}, "run_times": {"this_calculation": ["CAM-B3LYP single point (8 atoms, 3×3×3 k-mesh): 39 s on 16 vCPUs (AMD EPYC).", "The DFT code, double-range-separated hybrid single point with band energies (8 atoms, 3×3×3 k-mesh, bands at 8 k-points): 89 s on 16 vCPUs (AMD EPYC).", "Together these used 34 vCPU-minutes."]}}